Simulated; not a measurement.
{"formula": "Ba3AsN", "space_group": "C2/m", "property": "band gap under pressure", "method": {"name": "r²SCAN+rVV10, from cells of slightly less and more volume with the shape and atoms relaxed, at 0 K", "program": "dft", "known_error": "In our tests of r²SCAN on nine mostly stiff crystals without moments, the gap's dE/d ln V was on average 1.0 eV from the measured one and its dE/dP 7 meV per GPa, though a soft crystal's error per GPa can be many times that."}, "notes": ["The remaining notes are on the crystal's structure and ground state.", "The gap in r²SCAN+rVV10 is typically 20 to 30% too narrow, by our tests."], "caution": "Some of these results are doubtful; see the notes after them.", "values": {"gap_slope_with_pressure_meV_per_GPa": null, "gap_slope_with_log_volume_eV": null, "least_direct_gap_slope_with_log_volume_eV": null, "hydrostatic_bulk_modulus_GPa": 29.3}, "structure": {"cell": {"a": 12.582, "b": 7.268, "c": 6.623, "beta": 95.31}, "sites": [["Ba", "4i", 0.165, 0, 0.302], ["Ba", "8j", 0.0825, 0.2468, 0.7767], ["As", "4i", 0.335, 0, 0.7542], ["N", "2a", 0, 0, 0], ["N", "2c", 0, 0, 0.5]], "relaxed_in": "r²SCAN+rVV10", "starting_structure": "a calculated one from the Alexandria database"}, "ground_state": {"method": "r²SCAN+rVV10", "program": "dft", "energy_above_hull_meV_per_atom": 0, "band_gap_eV": 1.2, "magnetic_order": "none"}, "notes_on_the_results": {"notes": ["With 2% less and more volume (steps of 0.02 in ln V), and the shape and atoms relaxed, the pressure changes by +0.61 and −0.56 GPa, which is a bulk modulus of 29.3 GPa. Each 1% of volume changes a by 0.29%, b by 0.29% and c by 0.48%, and the angles too.", "The r²SCAN+rVV10 gap changes by −54 meV when squeezed and by +26 meV when stretched. Those make no single slope. The squeezed side alone gives a dE/d ln V of 2.70 eV and the stretched side 1.29, and neither counts as a result.", "The least direct gap changes by −54 meV when squeezed and by +26 meV when stretched. Those make no single slope. The squeezed side alone gives a dE/d ln V of 2.70 eV and the stretched side 1.29, and neither counts as a result.", "Its elastic constants didn't settle whether the structure is mechanically stable, and these results are for it with its symmetry kept."]}, "run_times": {"this_property": ["r²SCAN+rVV10 relaxation in a fixed cell, 9 runs (10 atoms, 135 k-points): from 11 s (1 step) to 25 s (4 steps) on 16 vCPUs (AMD EPYC), summing to 2.3 min.", "r²SCAN+rVV10 single point with band energies, 3 runs (10 atoms, 36 k-points, bands at 50 k-points): 7 to 8 s each on 16 vCPUs (AMD EPYC), summing to 22 s.", "Together these used 42 vCPU-minutes."]}}